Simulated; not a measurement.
{"material": "amorphous Si₈₄Al₁₆ oxide", "family": "silicate glasses and oxynitrides", "design": {"base": "Si", "second": "Al", "second_percent": 16, "third": null, "third_percent": 0, "fourth": null, "fourth_percent": 0, "nitrogen": 0}, "nominal_atomic_percent": {"Al": 5.48, "O": 65.75, "Si": 28.77}, "method": "One cell of this glass, which learned potentials quenched from the melt and DFT then relaxed. One cell's values scatter about the glass's. Springs kept the hot anions from pairing. So fast a quench leaves more disorder than a real glass has, and the composition may really crystallise or unmix. VASP then calculated the cells in r²SCAN+rVV10 at one k-point, without spin. A cell counts as relaxed if no force is over 0.15 eV/Å. A learned potential proposes how the ions follow a strain or a field, and directions in which it slides are pinned. That can leave one cell's modulus a fifth too high. The moduli are Voigt's averages, an upper bound. Neighbours are counted within 1.32 times the cation's usual distance to its three nearest anions, and their means are over the cations. The mean bond length averages each kind of bond's median. The formation energy is from the elements' crystals and molecules, whose runs had their own cutoff and k-meshes, with no correction. The electrons' responses are plain r²SCAN's. The spectrum is of independent electrons on a finer mesh, with the empty bands raised by HSE06's shift. Tauc's line is fitted where α is 30,000 to 200,000 per cm, and no gap is given where it ends well below the cells' lowest transitions. The index is at 633 nm, from ε∞ in a finite field, with that spectrum's dispersion.", "check_against_measurements": {"summary": "Against measurements on dense films and bulk glasses of oxides and oxynitrides, this method's mean error, and its root-mean-square error in a change, were: density 1% low and 5% (45 cases); Young's modulus 18% low and 21% (29 cases); index 1% high and 3% (34 cases); dielectric constant κ 3% low and 37% (76 cases); Tauc gap 13% low and 23% (31 cases, and 1 with no value). Over amorphous materials of all sorts, they were 1% high and 2% for 50 bond lengths, and 1% high and 13% for 53 coordination numbers. No formation energy or thermal conductivity was compared.", "properties": {"density": {"bar": "met", "least_change_taken_as_resolved": "12%"}, "Young's modulus": {"bar": "missed, with an error in a change of 21% (23% among films), against a bar of 11% and 64% for predicting no change", "least_change_taken_as_resolved": "26%"}, "refractive index": {"bar": "missed, with an error in a change of 4.1% among films, against a bar of 3.5% and 19% for predicting no change", "least_change_taken_as_resolved": "7%"}, "dielectric constant κ": {"bar": "missed, with an error in a change of 37% (45% among films), against a bar of 15% and 90% for predicting no change", "least_change_taken_as_resolved": "45%"}, "Tauc gap": {"bar": "missed, with an error in a change of 23%, against a bar of 9% and 39% for predicting no change", "least_change_taken_as_resolved": "26%"}, "mean bond length": {"bar": "missed, with an error in a change of 2.7% among films, against a bar of 2% and 22% for predicting no change", "least_change_taken_as_resolved": "4%"}, "mean coordination number": {"bar": "missed, with an error in a change of 13% (15% among films), against a bar of 10% and 69% for predicting no change", "least_change_taken_as_resolved": "17%"}}}, "atoms_in_the_cell": {"Al": 4, "O": 64, "Si": 29}, "density_g_per_cm3": 2.311, "youngs_modulus_gpa": 61.106, "mean_coordination": 3.97, "mean_bond_length_angstrom": 1.63, "formation_energy_ev_per_atom": -2.976, "static_dielectric_constant": 4.363, "refractive_index": 1.488, "tauc_gap_ev": 6.933, "bulk_modulus_gpa": 36.959, "shear_modulus_gpa": 24.953, "electronic_dielectric_constant": 2.19, "hse06_gap_between_levels_at_gamma_ev": 6.069, "failures": [], "structure_from_the_learned_potential": {"cubic_cell_side_angstrom": 11.209, "positions_angstrom": {"Al": [[4.157, 9.206, 4.43], [8.364, 10.746, 6.02], [1.188, 9.408, 4.204], [3.467, 0.297, 10.06]], "O": [[2.242, 4.322, 1.534], [0.024, 7.429, 1.06], [5.189, 10.635, 4.49], [6.214, 4.606, 7.683], [8.271, 0.101, 0.13], [8.275, 7.661, 9.45], [4.55, 1.612, 9.888], [2.534, 7.204, 1.573], [7.862, 6.549, 6.819], [3.67, 8.907, 6.098], [0.905, 1.211, 5.105], [10.612, 6.462, 8.879], [0.754, 2.888, 3.053], [0.679, 1.085, 7.757], [4.617, 4.263, 9.779], [1.512, 10.299, 6.211], [5.954, 7.565, 5.46], [3.188, 3.769, 6.162], [10.572, 0.445, 1.267], [4.119, 0.236, 6.73], [4.428, 7.387, 3.603], [6.656, 2.995, 10.857], [4.947, 8.07, 1.126], [4.414, 3.033, 0.916], [9.114, 6.472, 2.384], [8.402, 5.072, 8.947], [0.338, 10.055, 9.022], [8.525, 10.692, 2.683], [5.803, 6.602, 9.42], [3.932, 5.803, 7.725], [2.083, 6.122, 5.825], [10.025, 11.149, 6.251], [5.124, 2.158, 5.271], [8.791, 4.536, 4.064], [1.812, 0.754, 10.13], [9.92, 1.383, 3.648], [2.738, 9.531, 3.539], [1.565, 7.711, 8.341], [10.92, 4.781, 1.483], [3.77, 3.46, 3.472], [2.904, 10.008, 8.528], [6.913, 0.447, 6.17], [8.605, 4.094, 6.564], [4.085, 10.313, 11.106], [1.001, 5.471, 3.607], [5.139, 4.991, 4.983], [11.087, 10.239, 3.47], [10.356, 1.04, 9.894], [7.103, 1.624, 1.883], [6.807, 6.21, 3.392], [1.518, 5.011, 8.071], [10.681, 3.257, 5.351], [1.509, 6.189, 10.477], [6.197, 10.316, 1.481], [1.815, 8.749, 10.738], [6.464, 8.582, 7.814], [9.114, 2.552, 0.451], [9.328, 5.978, 11.118], [7.581, 4.273, 1.786], [10.577, 5.797, 5.656], [8.14, 9.061, 5.864], [4.521, 5.504, 1.892], [0.567, 7.891, 4.665], [6.268, 9.061, 10.369]], "Si": [[7.741, 5.067, 7.486], [3.107, 10.171, 6.855], [1.49, 7.399, 0.369], [5.587, 6.419, 4.395], [4.324, 3.538, 4.997], [10.079, 0.014, 2.765], [11.167, 2.2, 4.259], [0.509, 0.474, 9.255], [9.172, 6.325, 9.583], [5.136, 5.316, 8.683], [0.925, 4.364, 2.446], [1.624, 9.095, 9.166], [7.605, 2.885, 0.955], [0.738, 6.357, 4.944], [6.687, 7.967, 9.295], [8.065, 5.347, 2.889], [9.664, 4.485, 5.416], [3.766, 4.049, 1.963], [10.191, 6.197, 1.225], [9.61, 1.042, 0.101], [5.048, 2.936, 10.623], [5.328, 9.477, 0.404], [1.001, 6.281, 8.929], [4.075, 7.056, 1.979], [7.473, 0.06, 1.567], [2.692, 5.131, 6.927], [0.378, 0.338, 6.36], [5.367, 0.555, 5.634], [7.157, 7.974, 6.477]]}}, "structure_relaxed_by_dft": {"cubic_cell_side_angstrom": 11.183, "positions_angstrom": {"Al": [[4.162, 9.169, 4.424], [8.367, 10.713, 5.999], [1.197, 9.392, 4.212], [3.454, 0.29, 10.034]], "O": [[2.233, 4.321, 1.519], [0.022, 7.43, 1.059], [5.2, 10.591, 4.478], [6.181, 4.575, 7.676], [8.243, 0.104, 0.13], [8.25, 7.669, 9.407], [4.54, 1.601, 9.845], [2.532, 7.183, 1.567], [7.818, 6.518, 6.794], [3.68, 8.873, 6.095], [0.927, 1.205, 5.077], [10.576, 6.453, 8.865], [0.744, 2.886, 3.033], [0.701, 1.094, 7.731], [4.592, 4.262, 9.776], [1.528, 10.273, 6.187], [5.936, 7.571, 5.431], [3.183, 3.739, 6.161], [10.55, 0.432, 1.261], [4.129, 0.237, 6.71], [4.411, 7.36, 3.591], [6.64, 2.989, 10.828], [4.949, 8.041, 1.118], [4.401, 3.001, 0.917], [9.106, 6.47, 2.416], [8.36, 5.07, 8.945], [0.336, 10.036, 8.984], [8.503, 10.659, 2.682], [5.784, 6.6, 9.393], [3.907, 5.794, 7.714], [2.083, 6.088, 5.795], [10.022, 11.12, 6.236], [5.127, 2.149, 5.241], [8.772, 4.512, 4.068], [1.805, 0.753, 10.115], [9.894, 1.375, 3.64], [2.743, 9.5, 3.538], [1.56, 7.693, 8.31], [10.881, 4.778, 1.457], [3.748, 3.463, 3.468], [2.904, 9.998, 8.513], [6.923, 0.445, 6.149], [8.59, 4.067, 6.573], [4.056, 10.29, 11.097], [0.974, 5.47, 3.584], [5.124, 4.979, 4.99], [11.071, 10.215, 3.473], [10.327, 1.039, 9.861], [7.086, 1.628, 1.888], [6.788, 6.186, 3.393], [1.495, 4.987, 8.048], [10.67, 3.238, 5.348], [1.505, 6.177, 10.451], [6.173, 10.293, 1.49], [1.813, 8.737, 10.707], [6.441, 8.579, 7.777], [9.101, 2.55, 0.453], [9.268, 6.012, 11.113], [7.572, 4.276, 1.778], [10.552, 5.778, 5.662], [8.15, 9.029, 5.843], [4.521, 5.48, 1.875], [0.568, 7.884, 4.677], [6.24, 9.064, 10.335]], "Si": [[7.71, 5.039, 7.479], [3.119, 10.146, 6.838], [1.487, 7.39, 0.367], [5.568, 6.402, 4.39], [4.314, 3.525, 4.989], [10.059, 0.004, 2.76], [11.147, 2.19, 4.243], [0.51, 0.482, 9.228], [9.135, 6.327, 9.568], [5.112, 5.307, 8.671], [0.91, 4.361, 2.423], [1.623, 9.076, 9.136], [7.59, 2.886, 0.953], [0.728, 6.344, 4.933], [6.661, 7.971, 9.261], [8.054, 5.335, 2.896], [9.645, 4.461, 5.421], [3.753, 4.03, 1.951], [10.157, 6.204, 1.231], [9.589, 1.04, 0.097], [5.032, 2.922, 10.594], [5.308, 9.459, 0.408], [0.989, 6.265, 8.904], [4.071, 7.031, 1.969], [7.45, 0.061, 1.572], [2.677, 5.106, 6.912], [0.398, 0.34, 6.339], [5.377, 0.55, 5.612], [7.143, 7.958, 6.45]]}}, "run_times": ["melt and quench on the learned potential PET-MAD-S 1.6 (with VASP's single points, to correct its pressure), 3 runs (97 to 102 atoms): 5,120 to 5,776 s each on 4 vCPUs (AMD EPYC).", "r²SCAN+rVV10 relaxation in VASP, 6 runs (97 to 102 atoms): 259 to 537 s each on 16 vCPUs (AMD EPYC).", "r²SCAN response to a field in VASP, 4 runs (97 to 102 atoms): 745 to 1,587 s each on 16 vCPUs (AMD EPYC, Intel Xeon).", "r²SCAN+rVV10 force constants in VASP, 4 runs (97 to 102 atoms): 397 to 521 s each on 16 vCPUs (AMD EPYC).", "r²SCAN+rVV10 elastic constants in VASP, 6 runs (97 to 102 atoms): 585 to 1,030 s each on 16 vCPUs (AMD EPYC, Intel Xeon).", "HSE06 levels in VASP, 4 runs (97 to 102 atoms): 81 to 176 s each on 16 vCPUs (AMD EPYC, Intel Xeon).", "r²SCAN optical spectrum in VASP, 4 runs (97 to 102 atoms): 371 to 447 s each on 16 vCPUs (AMD EPYC, Intel Xeon).", "melt and quench on the learned potential PET-MAD-S 1.6, 3 runs (102 atoms): 3,906 to 7,763 s each on 4 vCPUs (AMD EPYC, Intel Xeon).", "r²SCAN response to a field in VASP (again, by damped steps, as the Born charges had missed their sum rule), 3 runs (97 to 102 atoms): 1,373 to 1,522 s each on 16 vCPUs (AMD EPYC)."]}